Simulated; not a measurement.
{"formula": "Gd3InO6", "space_group": "R-3", "property": "refractive index and optical absorption", "method": {"name": "r²SCAN by independent particles, moved to HSE06's gap, without excitons, local fields, phonons or spin–orbit coupling", "program": "dft", "known_error": "We have no test on magnets, and in our tests on 54 other crystals with direct gaps over 1.2 eV, it missed the refractive index measured below the gap by 3% on average."}, "notes": ["In a magnet one shift for all transitions is crude, and those within an ion's own shell, which colour many such crystals, are missing. r²SCAN misplaces the f levels of Gd, so the transitions from or to them are unreliable.", "Spin–orbit coupling, which is left out, may change the gap and this spectrum.", "The remaining notes are on the crystal's structure and ground state.", "The gap in r²SCAN is typically 20 to 30% too narrow, by our tests.", "r²SCAN can choose the wrong magnetic order, or give one to a crystal that really has none."], "caution": "The crystal's structure or ground state is in some doubt; see the notes after the results.", "structure": {"cell": {"a": 9.666, "c": 11.167}, "sites": [["Gd", "18f", 0.0404, 0.2665, 0.2062], ["In", "3a", 0, 0, 0], ["In", "3b", 0, 0, 0.5], ["O", "18f", 0.0281, 0.1864, 0.8771], ["O", "18f", 0.0276, 0.2117, 0.4033]], "relaxed_in": "r²SCAN", "starting_structure": "a calculated one from the Materials Project"}, "values": {"refractive_index_at_long_wavelengths": 1.95, "electronic_permittivity": 3.82, "refractive_index_at_589_nm": 1.99, "refractive_index_at_589_nm_by_polarisation": {"across c": 1.99, "along c": 1.98}, "birefringence_at_long_wavelengths": 0.01, "birefringence_at_589_nm": 0.011, "abbe_number": 40, "onset_of_direct_absorption_at_1_per_μm_eV": 5.22, "onset_above_band_gap_eV": 0.25, "onset_of_direct_absorption_at_10_per_μm_eV": 6.08, "direct_absorption_at_589_nm_per_μm": 0, "efficiency_of_an_ideal_solar_cell_0.5_μm_thick_by_direct_absorption_percent": 0.0}, "ground_state": {"method": "r²SCAN", "program": "dft", "energy_above_hull_meV_per_atom": 8, "magnetic_order": "antiferromagnetic"}, "notes_on_the_results": {"notes": ["Every transition is moved up by 1.07 eV, which makes the least direct gap 5.20 eV, as in HSE06. The band gap in HSE06 is 4.97 eV, and without phonons nothing is absorbed between the two.", "The transition across r²SCAN's least direct gap, at Γ, is allowed: its Kane energy 2|p|²/m is 2.46 eV, as a mean over polarisations (3.7 across c and 0.00 along c). That is summed over the 2 transitions within about 0.03 eV of the lowest.", "Some polarisation reaches 1 per μm at 5.20 eV, and at 5.49 eV all of them do, a spread of 0.29 eV. By axis, it is first reached at 5.20 eV across c and 5.49 eV along c.", "Up to 12 eV, the mean ε₂, smoothed, has a peak of 5.5 at 8.7 eV.", "The onsets share the error of HSE06's gap. In our tests on crystals other than halides to which it gave 4 to 6 eV, HSE06 missed 14 measured band gaps by 0.4 eV on average, nearly always too narrow, and 28 edges of absorption by as much, either way.", "The remaining notes are on the crystal's structure and ground state.", "Learned potentials relaxed some other structures of this formula and put them higher, and DFT didn't calculate them, so one may still be lower."]}, "run_times": {"this_property": ["HSE06 single point with band energies (20 atoms, 3×3×3 k-mesh, bands at 2 k-points, spin-polarised): 81 s on 16 vCPUs (AMD EPYC).", "r²SCAN single point with independent-particle optics, 2 runs (20 atoms, 128 k-points, spin-polarised): 73 s (1 k-point for the optics, 108 empty bands) and 36 min (136 empty bands) on 16 vCPUs (AMD EPYC).", "Together these used 10 vCPU-hours."]}}